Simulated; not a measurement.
{"formula": "Ce2CoTiS5", "space_group": "Cmc2_1", "property": "magnetic ordering temperature, exchange couplings and magnons", "method": {"name": "r²SCAN linear response, with a classical Monte Carlo", "program": "The DFT code and UppASD 6.0.2", "known_error": "On insulators it came within a fifth of the measured ordering temperature for 10 of 16 in our first test, but within a quarter for only 3 of 11 in a second, where it gave 0.5 to 5 times the measured one."}, "notes": ["These values belong to the calculated collinear order, which may well not be the real one, and another order would have others.", "The spins are turned slightly, with all the electrons free to relax, and the energy is mapped on E = −Σ J e·e over pairs of unit vectors, so a positive J favours parallel spins.", "The response is on a k-mesh of 40 points, with 372 empty bands and a smearing of 0.05 eV.", "The Curie–Weiss temperature is much rougher than an ordering temperature, and can have the wrong sign where couplings compete.", "An element's sites are numbered as they come in the structure.", "The remaining notes are on the crystal's structure and ground state.", "r²SCAN leaves the 4f electron of trivalent Ce at the Fermi level, which can make an insulator a metal. A partly filled 4f shell has several states in r²SCAN, and a calculation can end in one that is up to 0.1 eV per atom above the lowest.", "r²SCAN's large moments can open a gap in a chalcogenide or pnictide of Fe, Co or Ni that is really a metal, as FeSe is, though a real gap may also be over twice as wide.", "r²SCAN can choose the wrong magnetic order, or give one to a crystal that really has none.", "r²SCAN puts the magnetic metals Cr, Fe and Co too low in energy beside many of their compounds, so this crystal's energy above the hull may be too high."], "caution": "Some of these results are doubtful; see the notes after them.", "structure": {"cell": {"a": 3.885, "b": 16.37, "c": 11.344}, "sites": [["Ce", "4a", 0, 0.1269, 0], ["Ce", "4a", 0, 0.1186, 0.3835], ["Co", "4a", 0, 0.4317, 0.1378], ["Ti", "4a", 0, 0.1895, 0.6966], ["S", "4a", 0, 0.0466, 0.7311], ["S", "4a", 0, 0.3057, 0.0512], ["S", "4a", 0, 0.2947, 0.347], ["S", "4a", 0, 0.3477, 0.6939], ["S", "4a", 0, 0.5002, 0.9627]], "relaxed_in": "r²SCAN", "starting_structure": "a calculated one from the Alexandria database"}, "values": {"curie_temperature_K": null}, "ground_state": {"method": "r²SCAN", "program": "dft", "energy_above_hull_meV_per_atom": 26, "magnetic_order": "ferrimagnetic"}, "notes_on_the_results": {"notes": ["Because of the f moments of Ce, none of the figures below is given as a value.", "In this calculation it is an insulator, with a gap of 0.39 eV. That is judged on a k-mesh, between whose points so narrow a gap may close. Its spins are Ce1 1.01, Ce2 1.01, Co 1.88 and Ti 0.67 μB, as the DFT code shares out the whole cell's spin among its atoms, which gives them much of what they induce around them. Spin–orbit coupling is left out, and the functional describes the f moments of Ce badly, so what follows may be far from the truth.", "The chief couplings in meV, each with the first atom's number of such neighbours and how their spins lie: Co–Ti −31.3 (1 at 2.86 Å, opposed), −10.7 (1 at 2.86 Å, parallel); Ce2–Co −1.8 to −1.3 (2 at 3.57 Å, half opposed); Ce1–Ti +0.9 (1 at 3.59 Å, half opposed); Ce2–Ti +0.9 (0.5 at 3.74 Å, parallel), −0.1 (0.5 at 3.74 Å, opposed), −1.5 to −0.9 (2 at 5.39 Å, half opposed); Ce1–Ce1 +0.8 (2 at 3.88 Å, parallel); Ce2–Ce2 +1.3 (2 at 3.88 Å, parallel); Co–Co −13.9 (2 at 3.88 Å, opposed); Ti–Ti −20.6 (2 at 3.88 Å, opposed); Ce1–Co −1.2 (1 at 4.05 Å, half opposed), 0.0 (1 at 4.05 Å, half opposed), +1.0 (1 at 5.23 Å, half opposed).", "All of one atom's couplings add up to: Ce1 +2.81, Ce2 +4.36, Co +52.2, Ti +64.8 meV. In such a sum each counts as positive where it favours this order. The model fades them out between 7 and 14 Å, and each sum is of the faded ones, though the chief couplings are given whole. Pairs that the crystal's symmetry relates have different couplings in this order, which no Heisenberg model on a rigid lattice would give. One cause may be that the order strains the cell, so that the pairs' lengths differ from those listed by up to 0.04 Å. The couplings are therefore averaged, and then add up to: Ce1 +2.42, Ce2 +3.46, Co +31.2, Ti +42.9 meV. In the model, parallel spins lie 30 meV per spin above this order, with the structure held.", "Cooled in UppASD, the model ends in a spiral or canted state, 1.8 meV per spin below this order. That gain is 15.0% of the cooled state's energy. In that state the Co–Ti pairs at 2.86 Å that are parallel in this order have a mean cosine of −0.22, and the Co–Ti pairs at 2.86 Å that are opposed in this order have a mean cosine of −0.22. That is for the averaged couplings. With those that were calculated, a small turn lowers this order's energy.", "In a classical Monte Carlo (UppASD) the cooled state orders at 41 K, against 168 K in mean field. That state isn't the collinear order that was calculated. Couplings from small turns may not hold so far from the calculated order, so they suggest only that turning some spins would lower it. The Curie–Weiss temperature is −149 K for these classical spins. In a ferrimagnet the Curie–Weiss temperature describes only the susceptibility far above the transition, and says little about the transition itself.", "With the same couplings, quantum spins that all had one S would have mean-field and Curie–Weiss temperatures (S + 1)/S times as large as these classical ones. But the model's moments differ in size, and if the real spins do too, no such factor holds.", "The remaining notes are on the crystal's structure and ground state.", "The crystal's relaxation moved far from the starting structure.", "In its magnetic order, a distortion shifts atoms by up to 0.07 Å, which is averaged out in the structure that is given."]}, "run_times": {"this_property": ["r²SCAN single point (36 atoms, 24 k-points, spin-polarised, light settings): 15 min on 16 vCPUs (Intel Xeon).", "r²SCAN single point with exchange couplings (36 atoms, 40 k-points, spin-polarised): 90 min on 32 vCPUs (Intel Xeon).", "UppASD, classical Heisenberg Monte Carlo temperature scan with the model's ground state (16 spins and 2,040 couplings per cell, supercells of some thousands of spins): 60 s on 16 vCPUs (Intel Xeon).", "Together these used 52 vCPU-hours."]}}